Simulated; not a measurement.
{"formula": "CoSc6Te5", "space_group": "C2/m", "property": "relaxed structure and formation energy", "method": {"name": "r²SCAN+rVV10", "program": "dft"}, "notes": ["A learned potential took the relaxation's first steps, and DFT finished it. No distortion of lower symmetry was looked for, except any that an order of spins or orbitals brings, so the crystal may be unstable against one.", "The values with spin–orbit coupling rest on a further run, with no atom moved and the spins started along c. All the others leave it out.", "The hull is built from a list of measured and predicted phases of these elements, in the same method. Most of those were relaxed by a learned potential and then loosely by DFT, which in a few left the potential's cell as it was.", "In our tests the cohesive energies of 22 transition metals missed by 0.4 eV per atom on average, and a compound carries its elements' errors in proportion.", "A label such as Sc1 counts that element's sites, in the structure's order.", "Our list of phases has no other structure of this formula, so none was compared.", "r²SCAN+rVV10 can give a metal moments that are too large, or that the real one lacks, and can choose the wrong order."], "caution": "Some of these results are doubtful; see the notes after them.", "structure": {"cell": {"a": 7.139, "b": 12.402, "c": 7.092, "beta": 109.94}, "sites": [["Co", "2a", 0, 0, 0], ["Sc", "4i", 0.2069, 0, 0.774], ["Sc", "8j", 0.2067, 0.1401, 0.211], ["Te", "2d", 0, 0.5, 0.5], ["Te", "4g", 0, 0.3356, 0], ["Te", "4h", 0, 0.1782, 0.5]], "relaxed_in": "r²SCAN+rVV10", "before_relaxation": {"source": "a guess, made by putting other elements into another crystal's structure, and relaxing or resizing it with learned potentials", "space_group": "C2/m", "cell": {"a": 7.19, "b": 12.43, "c": 7.141, "beta": 109.55}, "sites": [["Co", "2a", 0, 0, 0], ["Sc", "4i", 0.2029, 0, 0.7762], ["Sc", "8j", 0.2091, 0.1389, 0.2129], ["Te", "2d", 0, 0.5, 0.5], ["Te", "4g", 0, 0.3353, 0], ["Te", "4h", 0, 0.1784, 0.5]]}}, "values": {"formation_energy_eV_per_atom": -1.178, "energy_above_hull_meV_per_atom": 6, "cohesive_energy_eV_per_atom": 4.74, "band_gap_eV": 0.0, "states_at_fermi_level_per_eV_per_atom": 0.2, "unenhanced_sommerfeld_coefficient_mJ_per_K2_per_mol_of_atoms": 0.47, "density_g_per_cm3": 5.44, "volume_Å3_per_atom": 24.59, "magnetic_order": "antiferromagnetic", "kind_of_order_is_decided_in_this_method": true, "net_moment_μB_per_formula_unit": 0.0, "formation_energy_with_spin_orbit_eV_per_atom": -1.171, "band_gap_with_spin_orbit_eV": 0.0, "states_at_fermi_level_with_spin_orbit_per_eV_per_atom": 0.2, "dimensions_of_bonding": 3, "is_polar": false, "nearest_neighbours_Å": {"Co–Sc": 2.44, "Sc–Te": 2.94}, "neighbours": {"Co": "6 Sc (4 at 2.44 and 2 at 2.52 Å) [octahedron]", "Sc1": "1 Co at 2.52 Å, 5 Te (2 at 2.97, 2 at 2.98 and 1 at 3.31 Å) and 4 Sc (2 at 3.46 and 2 at 3.55 Å)", "Sc2": "1 Co at 2.44 Å, 5 Te at 2.94 to 3.28 Å and 4 Sc at 3.41 to 3.55 Å", "Te1": "6 Sc (4 at 2.95 and 2 at 3.31 Å)", "Te2": "6 Sc (2 at 2.96 and 4 at 2.97 Å)", "Te3": "6 Sc (2 at 2.94, 2 at 2.98 and 2 at 3.28 Å)"}, "lowest_mixture_of_other_formulas": [{"formula": "ScTe", "space_group": "P6_3/mmc", "share_of_atoms": 0.833, "formation_energy_eV_per_atom": -1.363, "structure_is_from": "the Materials Project"}, {"formula": "ScCo", "space_group": "Pm-3m", "share_of_atoms": 0.167, "formation_energy_eV_per_atom": -0.293, "structure_is_from": "the Materials Project"}], "energy_above_that_mixture_meV_per_atom": 6}, "notes_on_the_results": {"notes": ["The states at the Fermi level are averaged over about 0.1 eV. Its bands overlap so little that this average may be what gives it most of them, so they and the Sommerfeld coefficient are only rough.", "Through its 5 Te, each Sc shares edges with 8 Sc, and corners with 9 Sc (Sc–Te–Sc 70 to 180°). That count leaves out Co.", "The formation energy is relative to ferromagnetic fcc Co (lower in r²SCAN+rVV10 than its usual form), hcp Sc (ferromagnetic in r²SCAN+rVV10, unlike the real metal; the moments lower that metal by about 40 meV per Sc atom) and trigonal Te.", "The relaxed crystal is itself among the listed phases, one built by analogy with a form of Sc₆GaTe₅.", "It has no gap, as the valence and conduction bands overlap, by at least 0.07 eV.", "With spin–orbit coupling it has no gap, as the valence and conduction bands overlap by at least 0.07 eV. Without it there is none, as they overlap by at least 0.07 eV. The two overlaps come from different k-points, so a change in them needn't all be the coupling's.", "Its bands, in r²SCAN+rVV10, touch or overlap only slightly, and that functional can close a real gap."], "on_the_method": {"known_error": "On compounds with a large volume per atom in our tests, it missed measured formation enthalpies by 0.06 eV per atom and volumes by 1.7% on average. Its competing phases and elements may have used any of our builds. Put on one zero, their energies agreed within 0.13 meV per atom in nine of ten, but about one magnetic run in fifty ended in another state."}}, "run_times": {"relaxation_and_ground_state": ["The learned potential PET-OMat, first guess at the structure, which DFT may not use (12 atoms): 7 s on 4 vCPUs (AMD EPYC).", "r²SCAN+rVV10 single point (12 atoms, 36 k-points, spin-polarised): 32 s on 4 vCPUs (AMD EPYC).", "r²SCAN+rVV10 single point, 19 runs: from 9 s (12 atoms, 180 k-points, light settings) to 70 s (24 atoms, 90 k-points, spin-polarised, light settings) on 16 vCPUs (AMD EPYC), summing to 12 min.", "r²SCAN+rVV10 relaxation, 2 runs (spin-polarised, 5 steps): 48 s (12 atoms, 135 k-points) and 58 s (24 atoms, 75 k-points) on 16 vCPUs (AMD EPYC).", "r²SCAN+rVV10 single point with band energies, 3 runs (24 atoms, 144 k-points, spin-polarised): from 71 s (bands at 20 k-points) to 2.5 min (bands at 151 k-points) on 16 vCPUs (AMD EPYC), summing to 4.9 min.", "r²SCAN+rVV10 single point with density of states (24 atoms, 32 k-points, 256-point k-mesh for the density of states, spin-polarised): 69 s on 16 vCPUs (AMD EPYC).", "r²SCAN+rVV10+SOC single point with density of states (24 atoms, 32 k-points, 256-point k-mesh for the density of states): 3.0 min on 16 vCPUs (AMD EPYC).", "r²SCAN+rVV10+SOC single point with band energies (24 atoms, 32 k-points, bands at 14 k-points): 79 s on 16 vCPUs (AMD EPYC).", "Together these used 6.4 vCPU-hours."]}}